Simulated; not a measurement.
{"material": "amorphous P₀.₉Y₀.₁O₂.₄ on GaN", "family": "amorphous insulators on GaN and silicon carbide", "design": {"channel": "GaN", "host": "P", "guest": "Y", "share": 0.1, "nitrogen": 0}, "what": "one periodic stack of amorphous P₀.₉Y₀.₁O₂.₄ and GaN(0001), with two interfaces", "formula": "Ga120Y3H18N120O86P29", "method": "Quenched from the melt with the learned potential PET-MAD, and partly relaxed in r²SCAN with the channel's inner planes held. The barriers use this stack's line-up, HSE06 edges for the channel, and dielectric-dependent PBE0 edges for the vibrating glass. The channel is two mirrored halves, whose backs are capped with hydrogen and face each other across a gap.", "check_against_measurements": {"summary": "Barriers for holes were compared with 18 photoemission values from three groups, mostly of simple oxides on GaN. A change of insulator within one group's values was 0.63 eV off, against 1.03 eV for predicting no change, but among the metal oxides alone it was hardly better than predicting no change. Barriers for electrons failed the same check (1.6 eV off, no better than no change), and oxynitrides, the interface's own dipole and the other properties are unchecked.", "properties": {"barrier for holes": {"bar": "missed, with an error in a change of 0.63 eV, where 0.5 was allowed and predicting no change gives 1.03", "least_change_taken_as_resolved": "0.65 eV"}}, "failed": {"barrier for electrons": "an error in a change of 1.63 eV, against a bar of 0.50 and 1.60 for predicting no change"}}, "known_limit": "Against 12 measured cases on GaN and SiC, ten of this method's conduction edges were within about 0.8 eV, as often high as low. MgO's was about 3 eV too low, and that of an oxide of Al and Ti 1.5 eV too high. So a change in the barrier for electrons between insulators was no better than predicting none.", "caveats": ["By our own rule, a cell is partly crystallised if its cations' strongest Bragg peak is over half a perfect crystal's. Glassy ones have 0.15 to 0.4 of it, and some lie between.", "The hybrid's gaps of these glasses can miss those of real films by about 2 eV either way. Silica's is 9.9 eV against a measured 8.9 (Afanas'ev and Stesmans, 2000), and MgO's barriers on GaN are 2.3 eV for holes and 0.1 for electrons, against a measured 1.2 and 2.8 (Supardan and colleagues, 2019)."], "quench_ps": 13.8, "partly_crystallised": false, "strongest_bragg_peak_of_the_cations": 0.198, "barriers_ev": {"electrons": 4.947, "holes": 0.939}, "r2scan_gap_at_one_k_point_ev": 0.882, "largest_force_left_ev_angstrom": 0.132, "structure_from_learned_potential": {"lattice_angstrom": [[9.567, 5.524, 0.0], [-9.567, 5.524, 0.0], [0.0, 0.0, 47.92]], "sites_fractional": [["Ga", 0.9965, 0.4931, 0.5825], ["Ga", 0.1621, 0.8271, 0.5824], ["Ga", 0.9897, 0.9906, 0.5882], ["Ga", 0.1707, 0.3321, 0.5921], ["Ga", 0.3338, 0.6688, 0.585], ["Ga", 0.3332, 0.1641, 0.5792], ["Ga", 0.5013, 0.5021, 0.5831], ["Ga", 0.6644, 0.831, 0.585], ["Ga", 0.5025, 0.0012, 0.5833], ["Ga", 0.6646, 0.3285, 0.5855], ["Ga", 0.8312, 0.663, 0.5833], ["Ga", 0.8301, 0.1654, 0.5859], ["N", 0.164, 0.6611, 0.5711], ["N", 0.3303, 0.9957, 0.5714], ["N", 0.1632, 0.1622, 0.5753], ["N", 0.3314, 0.5005, 0.5724], ["N", 0.4984, 0.8329, 0.5714], ["N", 0.4991, 0.3307, 0.5712], ["N", 0.6678, 0.668, 0.5707], ["N", 0.8311, 0.9988, 0.5729], ["N", 0.6666, 0.1669, 0.5699], ["N", 0.8299, 0.4948, 0.5716], ["N", 0.9992, 0.8327, 0.5714], ["N", 0.0037, 0.3282, 0.5729], ["Ga", 0.1667, 0.6653, 0.5305], ["Ga", 0.3335, 0.9987, 0.5301], ["Ga", 0.1639, 0.1667, 0.5321], ["Ga", 0.3318, 0.4996, 0.5317], ["Ga", 0.5, 0.833, 0.531], ["Ga", 0.5017, 0.3341, 0.5303], ["Ga", 0.667, 0.6676, 0.5306], ["Ga", 0.8329, 0.0001, 0.5319], ["Ga", 0.6675, 0.1672, 0.5305], ["Ga", 0.8326, 0.4989, 0.5309], ["Ga", 0.9995, 0.834, 0.531], ["Ga", 0.0008, 0.3314, 0.532], ["N", 0.0, 0.5, 0.518], ["N", 0.1667, 0.8333, 0.518], ["N", 0.0, 0.0, 0.518], ["N", 0.1667, 0.3333, 0.518], ["N", 0.3333, 0.6667, 0.518], ["N", 0.3333, 0.1667, 0.518], ["N", 0.5, 0.5, 0.518], ["N", 0.6667, 0.8333, 0.518], ["N", 0.5, 0.0, 0.518], ["N", 0.6667, 0.3333, 0.518], ["N", 0.8333, 0.6667, 0.518], ["N", 0.8333, 0.1667, 0.518], ["Ga", 0.0, 0.5, 0.4771], ["Ga", 0.1667, 0.8333, 0.4771], ["Ga", 0.0, 0.0, 0.4771], ["Ga", 0.1667, 0.3333, 0.4771], ["Ga", 0.3333, 0.6667, 0.4771], ["Ga", 0.3333, 0.1667, 0.4771], ["Ga", 0.5, 0.5, 0.4771], ["Ga", 0.6667, 0.8333, 0.4771], ["Ga", 0.5, 0.0, 0.4771], ["Ga", 0.6667, 0.3333, 0.4771], ["Ga", 0.8333, 0.6667, 0.4771], ["Ga", 0.8333, 0.1667, 0.4771], ["N", 0.1667, 0.6667, 0.4638], ["N", 0.3333, 1.0, 0.4638], ["N", 0.1667, 0.1667, 0.4638], ["N", 0.3333, 0.5, 0.4638], ["N", 0.5, 0.8333, 0.4638], ["N", 0.5, 0.3333, 0.4638], ["N", 0.6667, 0.6667, 0.4638], ["N", 0.8333, 1.0, 0.4638], ["N", 0.6667, 0.1667, 0.4638], ["N", 0.8333, 0.5, 0.4638], ["N", 0.0, 0.8333, 0.4638], ["N", 1.0, 0.3333, 0.4638], ["Ga", 0.1667, 0.6667, 0.4229], ["Ga", 0.3333, 1.0, 0.4229], ["Ga", 0.1667, 0.1667, 0.4229], ["Ga", 0.3333, 0.5, 0.4229], ["Ga", 0.5, 0.8333, 0.4229], ["Ga", 0.5, 0.3333, 0.4229], ["Ga", 0.6667, 0.6667, 0.4229], ["Ga", 0.8333, 1.0, 0.4229], ["Ga", 0.6667, 0.1667, 0.4229], ["Ga", 0.8333, 0.5, 0.4229], ["Ga", 0.0, 0.8333, 0.4229], ["Ga", 1.0, 0.3333, 0.4229], ["N", 0.0, 0.5, 0.4096], ["N", 0.1667, 0.8333, 0.4096], ["N", 0.0, 0.0, 0.4096], ["N", 0.1667, 0.3333, 0.4096], ["N", 0.3333, 0.6667, 0.4096], ["N", 0.3333, 0.1667, 0.4096], ["N", 0.5, 0.5, 0.4096], ["N", 0.6667, 0.8333, 0.4096], ["N", 0.5, 0.0, 0.4096], ["N", 0.6667, 0.3333, 0.4096], ["N", 0.8333, 0.6667, 0.4096], ["N", 0.8333, 0.1667, 0.4096], ["Ga", 0.0, 0.5, 0.3687], ["Ga", 0.1667, 0.8333, 0.3687], ["Ga", 0.0, 0.0, 0.3687], ["Ga", 0.1667, 0.3333, 0.3687], ["Ga", 0.3333, 0.6667, 0.3687], ["Ga", 0.3333, 0.1667, 0.3687], ["Ga", 0.5, 0.5, 0.3687], ["Ga", 0.6667, 0.8333, 0.3687], ["Ga", 0.5, 0.0, 0.3687], ["Ga", 0.6667, 0.3333, 0.3687], ["Ga", 0.8333, 0.6667, 0.3687], ["Ga", 0.8333, 0.1667, 0.3687], ["N", 0.1667, 0.6667, 0.3554], ["N", 0.3333, 1.0, 0.3554], ["N", 0.1667, 0.1667, 0.3554], ["N", 0.3333, 0.5, 0.3554], ["N", 0.5, 0.8333, 0.3554], ["N", 0.5, 0.3333, 0.3554], ["N", 0.6667, 0.6667, 0.3554], ["N", 0.8333, 1.0, 0.3554], ["N", 0.6667, 0.1667, 0.3554], ["N", 0.8333, 0.5, 0.3554], ["N", 0.0, 0.8333, 0.3554], ["N", 1.0, 0.3333, 0.3554], ["H", 0.3333, 1.0, 0.3341], ["H", 0.1667, 0.1667, 0.3341], ["H", 0.3333, 0.5, 0.3341], ["H", 0.5, 0.8333, 0.3341], ["H", 0.6667, 0.6667, 0.3341], ["H", 0.6667, 0.1667, 0.3341], ["H", 0.8333, 0.5, 0.3341], ["H", 0.0, 0.8333, 0.3341], ["H", 1.0, 0.3333, 0.3341], ["Ga", 0.0145, 0.501, 0.9973], ["Ga", 0.1711, 0.8339, 0.0016], ["Ga", 0.0041, 0.9961, 0.0016], ["Ga", 0.1674, 0.3264, 0.9959], ["Ga", 0.3431, 0.6712, 0.0022], ["Ga", 0.3377, 0.1675, 0.0031], ["Ga", 0.5028, 0.5012, 0.0008], ["Ga", 0.673, 0.837, 0.9992], ["Ga", 0.503, 0.004, 0.9995], ["Ga", 0.6716, 0.3343, 0.9997], ["Ga", 0.8363, 0.6649, 0.0002], ["Ga", 0.8339, 0.1615, 0.9979], ["N", 0.1713, 0.6673, 0.0133], ["N", 0.3367, 0.9995, 0.0151], ["N", 0.17, 0.1671, 0.0135], ["N", 0.336, 0.4988, 0.0138], ["N", 0.5077, 0.8403, 0.0131], ["N", 0.505, 0.3346, 0.0139], ["N", 0.671, 0.6701, 0.0133], ["N", 0.8388, 0.0008, 0.0135], ["N", 0.6694, 0.1684, 0.0128], ["N", 0.8445, 0.4993, 0.012], ["N", 0.0022, 0.8284, 0.0139], ["N", 0.0023, 0.3305, 0.0109], ["Ga", 0.1664, 0.666, 0.0542], ["Ga", 0.3341, 0.9997, 0.055], ["Ga", 0.167, 0.1679, 0.0542], ["Ga", 0.3333, 0.4988, 0.054], ["Ga", 0.5015, 0.8349, 0.0541], ["Ga", 0.5013, 0.334, 0.0545], ["Ga", 0.6672, 0.6676, 0.054], ["Ga", 0.8336, 0.0004, 0.054], ["Ga", 0.6672, 0.1671, 0.0537], ["Ga", 0.8355, 0.4997, 0.0534], ["Ga", 1.0, 0.8324, 0.0545], ["Ga", 0.0005, 0.3328, 0.0527], ["N", 0.0, 0.5, 0.0676], ["N", 0.1667, 0.8333, 0.0676], ["N", 0.0, 0.0, 0.0676], ["N", 0.1667, 0.3333, 0.0676], ["N", 0.3333, 0.6667, 0.0676], ["N", 0.3333, 0.1667, 0.0676], ["N", 0.5, 0.5, 0.0676], ["N", 0.6667, 0.8333, 0.0676], ["N", 0.5, 0.0, 0.0676], ["N", 0.6667, 0.3333, 0.0676], ["N", 0.8333, 0.6667, 0.0676], ["N", 0.8333, 0.1667, 0.0676], ["Ga", 0.0, 0.5, 0.1084], ["Ga", 0.1667, 0.8333, 0.1084], ["Ga", 0.0, 0.0, 0.1084], ["Ga", 0.1667, 0.3333, 0.1084], ["Ga", 0.3333, 0.6667, 0.1084], ["Ga", 0.3333, 0.1667, 0.1084], ["Ga", 0.5, 0.5, 0.1084], ["Ga", 0.6667, 0.8333, 0.1084], ["Ga", 0.5, 0.0, 0.1084], ["Ga", 0.6667, 0.3333, 0.1084], ["Ga", 0.8333, 0.6667, 0.1084], ["Ga", 0.8333, 0.1667, 0.1084], ["N", 0.1667, 0.6667, 0.1218], ["N", 0.3333, 1.0, 0.1218], ["N", 0.1667, 0.1667, 0.1218], ["N", 0.3333, 0.5, 0.1218], ["N", 0.5, 0.8333, 0.1218], ["N", 0.5, 0.3333, 0.1218], ["N", 0.6667, 0.6667, 0.1218], ["N", 0.8333, 1.0, 0.1218], ["N", 0.6667, 0.1667, 0.1218], ["N", 0.8333, 0.5, 0.1218], ["N", 0.0, 0.8333, 0.1218], ["N", 1.0, 0.3333, 0.1218], ["Ga", 0.1667, 0.6667, 0.1626], ["Ga", 0.3333, 1.0, 0.1626], ["Ga", 0.1667, 0.1667, 0.1626], ["Ga", 0.3333, 0.5, 0.1626], ["Ga", 0.5, 0.8333, 0.1626], ["Ga", 0.5, 0.3333, 0.1626], ["Ga", 0.6667, 0.6667, 0.1626], ["Ga", 0.8333, 1.0, 0.1626], ["Ga", 0.6667, 0.1667, 0.1626], ["Ga", 0.8333, 0.5, 0.1626], ["Ga", 0.0, 0.8333, 0.1626], ["Ga", 1.0, 0.3333, 0.1626], ["N", 0.0, 0.5, 0.176], ["N", 0.1667, 0.8333, 0.176], ["N", 0.0, 0.0, 0.176], ["N", 0.1667, 0.3333, 0.176], ["N", 0.3333, 0.6667, 0.176], ["N", 0.3333, 0.1667, 0.176], ["N", 0.5, 0.5, 0.176], ["N", 0.6667, 0.8333, 0.176], ["N", 0.5, 0.0, 0.176], ["N", 0.6667, 0.3333, 0.176], ["N", 0.8333, 0.6667, 0.176], ["N", 0.8333, 0.1667, 0.176], ["Ga", 0.0, 0.5, 0.2168], ["Ga", 0.1667, 0.8333, 0.2168], ["Ga", 0.0, 0.0, 0.2168], ["Ga", 0.1667, 0.3333, 0.2168], ["Ga", 0.3333, 0.6667, 0.2168], ["Ga", 0.3333, 0.1667, 0.2168], ["Ga", 0.5, 0.5, 0.2168], ["Ga", 0.6667, 0.8333, 0.2168], ["Ga", 0.5, 0.0, 0.2168], ["Ga", 0.6667, 0.3333, 0.2168], ["Ga", 0.8333, 0.6667, 0.2168], ["Ga", 0.8333, 0.1667, 0.2168], ["N", 0.1667, 0.6667, 0.2301], ["N", 0.3333, 1.0, 0.2301], ["N", 0.1667, 0.1667, 0.2301], ["N", 0.3333, 0.5, 0.2301], ["N", 0.5, 0.8333, 0.2301], ["N", 0.5, 0.3333, 0.2301], ["N", 0.6667, 0.6667, 0.2301], ["N", 0.8333, 1.0, 0.2301], ["N", 0.6667, 0.1667, 0.2301], ["N", 0.8333, 0.5, 0.2301], ["N", 0.0, 0.8333, 0.2301], ["N", 1.0, 0.3333, 0.2301], ["H", 0.3333, 1.0, 0.2514], ["H", 0.1667, 0.1667, 0.2514], ["H", 0.3333, 0.5, 0.2514], ["H", 0.5, 0.8333, 0.2514], ["H", 0.6667, 0.6667, 0.2514], ["H", 0.6667, 0.1667, 0.2514], ["H", 0.8333, 0.5, 0.2514], ["H", 0.0, 0.8333, 0.2514], ["H", 1.0, 0.3333, 0.2514], ["O", 0.8092, 0.5042, 0.7089], ["O", 0.6256, 0.9719, 0.9191], ["O", 0.8868, 0.1178, 0.6688], ["Y", 0.6986, 0.0513, 0.7006], ["P", 0.0053, 0.9182, 0.8184], ["P", 0.6728, 0.499, 0.9523], ["O", 0.675, 0.5461, 0.7479], ["O", 0.3442, 0.8357, 0.7526], ["P", 0.4207, 0.4533, 0.6418], ["O", 0.8844, 0.4275, 0.6682], ["O", 0.1355, 0.9386, 0.8383], ["O", 0.5175, 0.6092, 0.9112], ["P", 0.6043, 0.7557, 0.6522], ["P", 0.2514, 0.9037, 0.6911], ["O", 0.9919, 0.4396, 0.7649], ["O", 0.2614, 0.8428, 0.8676], ["O", 0.6508, 0.2911, 0.6232], ["P", 0.4222, 0.9941, 0.741], ["O", 0.4716, 0.6063, 0.6566], ["O", 0.1974, 0.8668, 0.9628], ["O", 0.303, 0.0172, 0.9209], ["O", 0.665, 0.5, 0.9197], ["O", 0.8333, 0.6493, 0.621], ["O", 0.9376, 0.6229, 0.7512], ["P", 0.1271, 0.8296, 0.861], ["O", 0.1541, 0.8001, 0.6209], ["O", 0.5431, 0.5011, 0.9632], ["P", 0.2306, 0.7511, 0.6397], ["P", 0.0247, 0.3219, 0.7795], ["P", 0.0159, 0.4648, 0.6515], ["O", 0.3943, 0.9676, 0.7069], ["O", 0.3492, 0.6851, 0.7902], ["O", 0.8081, 0.2761, 0.7114], ["O", 0.872, 0.0278, 0.9286], ["O", 0.263, 0.5477, 0.9187], ["O", 0.6783, 0.8591, 0.9611], ["P", 0.322, 0.007, 0.954], ["P", 0.3737, 0.5519, 0.8964], ["P", 0.9108, 0.9034, 0.7241], ["O", 0.0275, 0.1949, 0.6215], ["O", 0.0746, 0.3672, 0.6599], ["O", 0.5903, 0.4854, 0.8148], ["P", 0.436, 0.4095, 0.8166], ["O", 0.0391, 0.1867, 0.9644], ["P", 0.807, 0.5993, 0.7336], ["O", 0.0463, 0.5053, 0.7094], ["O", 0.1307, 0.6864, 0.7804], ["O", 0.46, 0.0156, 0.961], ["O", 0.1212, 0.0994, 0.9224], ["O", 0.3526, 0.0714, 0.7508], ["O", 0.2417, 0.0352, 0.6794], ["O", 0.1327, 0.7995, 0.7064], ["O", 0.9866, 0.457, 0.621], ["O", 0.4088, 0.3513, 0.6625], ["O", 0.6082, 0.7963, 0.6216], ["O", 0.7818, 0.7645, 0.911], ["O", 0.2187, 0.1904, 0.7162], ["P", 0.7166, 0.9886, 0.9424], ["O", 0.3314, 0.9064, 0.8025], ["O", 0.7381, 0.7423, 0.6576], ["O", 0.6694, 0.3633, 0.961], ["O", 0.7604, 0.1397, 0.6219], ["O", 0.3698, 0.6131, 0.8702], ["O", 0.1358, 0.2421, 0.8568], ["O", 0.3257, 0.3867, 0.8939], ["P", 0.6712, 0.63, 0.9012], ["O", 0.0872, 0.5108, 0.9588], ["Y", 0.804, 0.6399, 0.8321], ["P", 0.0174, 0.202, 0.6532], ["O", 0.0897, 0.908, 0.8897], ["O", 0.9909, 0.944, 0.9634], ["O", 0.3552, 0.305, 0.7946], ["O", 0.3972, 0.3365, 0.8472], ["O", 0.9299, 0.2558, 0.8027], ["P", 0.2924, 0.789, 0.7842], ["O", 0.0029, 0.9766, 0.6962], ["O", 0.1896, 0.4299, 0.7873], ["O", 0.9651, 0.7902, 0.8003], ["O", 0.8795, 0.8739, 0.8372], ["O", 0.3464, 0.676, 0.9634], ["P", 0.0019, 0.0634, 0.9459], ["O", 0.63, 0.1376, 0.6651], ["O", 0.6618, 0.582, 0.8716], ["O", 0.3266, 0.7169, 0.6234], ["O", 0.5757, 0.0483, 0.7401], ["O", 0.3887, 0.5248, 0.8187], ["O", 0.3167, 0.1354, 0.9646], ["O", 0.7929, 0.932, 0.7221], ["O", 0.2856, 0.4186, 0.6251], ["P", 0.2637, 0.5472, 0.8099], ["O", 0.9917, 0.6952, 0.8579], ["O", 0.7576, 0.1152, 0.9624], ["O", 0.1334, 0.6177, 0.658], ["O", 0.9846, 0.7888, 0.6611], ["O", 0.9152, 0.9062, 0.6227], ["P", 0.9775, 0.5625, 0.7774], ["O", 0.2871, 0.158, 0.8833], ["Y", 0.1907, 0.1476, 0.7656], ["P", 0.8797, 0.7749, 0.6409], ["P", 0.6358, 0.1511, 0.6341], ["O", 0.0089, 0.9509, 0.7479], ["O", 0.137, 0.1764, 0.6652], ["P", 0.1949, 0.0393, 0.904], ["O", 0.304, 0.8609, 0.6632], ["O", 0.4985, 0.0309, 0.6208], ["O", 0.5969, 0.8531, 0.6725], ["O", 0.2527, 0.4154, 0.9614], ["O", 0.1725, 0.5614, 0.8295], ["O", 0.8571, 0.7429, 0.7176], ["O", 0.072, 0.0546, 0.8027], ["P", 0.8969, 0.4259, 0.7037], ["P", 0.2715, 0.2826, 0.8684], ["O", 0.8089, 0.6274, 0.9622], ["P", 0.234, 0.5357, 0.9514], ["P", 0.1537, 0.1008, 0.6919], ["O", 0.0492, 0.2429, 0.7566], ["O", 0.8817, 0.5239, 0.8011], ["O", 0.5375, 0.4935, 0.6197]]}, "structure_after_r2scan": {"lattice_angstrom": [[9.567, 5.524, 0.0], [-9.567, 5.524, 0.0], [0.0, 0.0, 47.92]], "sites_fractional": [["Ga", 0.9944, 0.4938, 0.583], ["Ga", 0.1597, 0.8277, 0.583], ["Ga", 0.9878, 0.9909, 0.5891], ["Ga", 0.1673, 0.3333, 0.5928], ["Ga", 0.3311, 0.6695, 0.586], ["Ga", 0.3315, 0.1642, 0.5799], ["Ga", 0.4982, 0.5014, 0.5836], ["Ga", 0.6612, 0.8305, 0.5849], ["Ga", 0.5004, 0.0013, 0.5837], ["Ga", 0.6624, 0.3288, 0.5857], ["Ga", 0.8287, 0.6638, 0.5837], ["Ga", 0.8286, 0.1657, 0.5871], ["N", 0.1622, 0.6617, 0.5715], ["N", 0.3281, 0.9956, 0.5715], ["N", 0.1614, 0.1631, 0.5758], ["N", 0.3292, 0.5014, 0.5728], ["N", 0.4956, 0.8328, 0.5716], ["N", 0.4974, 0.3312, 0.5713], ["N", 0.6646, 0.6674, 0.5708], ["N", 0.8293, 0.9989, 0.5734], ["N", 0.6653, 0.167, 0.5702], ["N", 0.828, 0.4958, 0.5719], ["N", 0.9969, 0.833, 0.5716], ["N", 0.0011, 0.3289, 0.5733], ["Ga", 0.1666, 0.6654, 0.5309], ["Ga", 0.3332, 0.9987, 0.5304], ["Ga", 0.1636, 0.1668, 0.5324], ["Ga", 0.3317, 0.5, 0.5321], ["Ga", 0.4994, 0.8328, 0.5311], ["Ga", 0.5015, 0.3342, 0.5305], ["Ga", 0.6665, 0.6674, 0.5308], ["Ga", 0.8327, 0.0003, 0.5323], ["Ga", 0.6675, 0.1672, 0.5308], ["Ga", 0.8323, 0.4991, 0.5311], ["Ga", 0.9993, 0.834, 0.5312], ["Ga", 0.0005, 0.3315, 0.5324], ["N", 0.0, 0.5, 0.518], ["N", 0.1667, 0.8333, 0.518], ["N", 0.0, 0.0, 0.518], ["N", 0.1667, 0.3333, 0.518], ["N", 0.3333, 0.6667, 0.518], ["N", 0.3333, 0.1667, 0.518], ["N", 0.5, 0.5, 0.518], ["N", 0.6667, 0.8333, 0.518], ["N", 0.5, 0.0, 0.518], ["N", 0.6667, 0.3333, 0.518], ["N", 0.8333, 0.6667, 0.518], ["N", 0.8333, 0.1667, 0.518], ["Ga", 0.0, 0.5, 0.4771], ["Ga", 0.1667, 0.8333, 0.4771], ["Ga", 0.0, 0.0, 0.4771], ["Ga", 0.1667, 0.3333, 0.4771], ["Ga", 0.3333, 0.6667, 0.4771], ["Ga", 0.3333, 0.1667, 0.4771], ["Ga", 0.5, 0.5, 0.4771], ["Ga", 0.6667, 0.8333, 0.4771], ["Ga", 0.5, 0.0, 0.4771], ["Ga", 0.6667, 0.3333, 0.4771], ["Ga", 0.8333, 0.6667, 0.4771], ["Ga", 0.8333, 0.1667, 0.4771], ["N", 0.1667, 0.6667, 0.4638], ["N", 0.3333, 1.0, 0.4638], ["N", 0.1667, 0.1667, 0.4638], ["N", 0.3333, 0.5, 0.4638], ["N", 0.5, 0.8333, 0.4638], ["N", 0.5, 0.3333, 0.4638], ["N", 0.6667, 0.6667, 0.4638], ["N", 0.8333, 1.0, 0.4638], ["N", 0.6667, 0.1667, 0.4638], ["N", 0.8333, 0.5, 0.4638], ["N", 0.0, 0.8333, 0.4638], ["N", 1.0, 0.3333, 0.4638], ["Ga", 0.1667, 0.6667, 0.4229], ["Ga", 0.3333, 1.0, 0.4229], ["Ga", 0.1667, 0.1667, 0.4229], ["Ga", 0.3333, 0.5, 0.4229], ["Ga", 0.5, 0.8333, 0.4229], ["Ga", 0.5, 0.3333, 0.4229], ["Ga", 0.6667, 0.6667, 0.4229], ["Ga", 0.8333, 1.0, 0.4229], ["Ga", 0.6667, 0.1667, 0.4229], ["Ga", 0.8333, 0.5, 0.4229], ["Ga", 0.0, 0.8333, 0.4229], ["Ga", 1.0, 0.3333, 0.4229], ["N", 0.0, 0.5, 0.4096], ["N", 0.1667, 0.8333, 0.4096], ["N", 0.0, 0.0, 0.4096], ["N", 0.1667, 0.3333, 0.4096], ["N", 0.3333, 0.6667, 0.4096], ["N", 0.3333, 0.1667, 0.4096], ["N", 0.5, 0.5, 0.4096], ["N", 0.6667, 0.8333, 0.4096], ["N", 0.5, 0.0, 0.4096], ["N", 0.6667, 0.3333, 0.4096], ["N", 0.8333, 0.6667, 0.4096], ["N", 0.8333, 0.1667, 0.4096], ["Ga", 0.0, 0.5, 0.3687], ["Ga", 0.1667, 0.8333, 0.3687], ["Ga", 0.0, 0.0, 0.3687], ["Ga", 0.1667, 0.3333, 0.3687], ["Ga", 0.3333, 0.6667, 0.3687], ["Ga", 0.3333, 0.1667, 0.3687], ["Ga", 0.5, 0.5, 0.3687], ["Ga", 0.6667, 0.8333, 0.3687], ["Ga", 0.5, 0.0, 0.3687], ["Ga", 0.6667, 0.3333, 0.3687], ["Ga", 0.8333, 0.6667, 0.3687], ["Ga", 0.8333, 0.1667, 0.3687], ["N", 0.1667, 0.6667, 0.3554], ["N", 0.3333, 1.0, 0.3554], ["N", 0.1667, 0.1667, 0.3554], ["N", 0.3333, 0.5, 0.3554], ["N", 0.5, 0.8333, 0.3554], ["N", 0.5, 0.3333, 0.3554], ["N", 0.6667, 0.6667, 0.3554], ["N", 0.8333, 1.0, 0.3554], ["N", 0.6667, 0.1667, 0.3554], ["N", 0.8333, 0.5, 0.3554], ["N", 0.0, 0.8333, 0.3554], ["N", 1.0, 0.3333, 0.3554], ["H", 0.3333, 1.0, 0.3341], ["H", 0.1667, 0.1667, 0.3341], ["H", 0.3333, 0.5, 0.3341], ["H", 0.5, 0.8333, 0.3341], ["H", 0.6667, 0.6667, 0.3341], ["H", 0.6667, 0.1667, 0.3341], ["H", 0.8333, 0.5, 0.3341], ["H", 0.0, 0.8333, 0.3341], ["H", 1.0, 0.3333, 0.3341], ["Ga", 0.0117, 0.5029, 0.9979], ["Ga", 0.1713, 0.8362, 0.0017], ["Ga", 0.0027, 0.9979, 0.0019], ["Ga", 0.1649, 0.3301, 0.9967], ["Ga", 0.3415, 0.6726, 0.0024], ["Ga", 0.3362, 0.1692, 0.0037], ["Ga", 0.5015, 0.5022, 0.0015], ["Ga", 0.6714, 0.8354, 0.0001], ["Ga", 0.5058, 0.008, 0.9979], ["Ga", 0.6706, 0.3371, 0.9997], ["Ga", 0.8346, 0.6667, 0.0002], ["Ga", 0.8328, 0.16, 0.9974], ["N", 0.1705, 0.6694, 0.0136], ["N", 0.3381, 0.0016, 0.0149], ["N", 0.1681, 0.1694, 0.0136], ["N", 0.3349, 0.5005, 0.014], ["N", 0.5067, 0.8425, 0.0128], ["N", 0.504, 0.3358, 0.0143], ["N", 0.6699, 0.6695, 0.0141], ["N", 0.8374, 0.0004, 0.0139], ["N", 0.6697, 0.1718, 0.0126], ["N", 0.8429, 0.5018, 0.0122], ["N", 0.0016, 0.8303, 0.0138], ["N", 0.9995, 0.3319, 0.0115], ["Ga", 0.1662, 0.6663, 0.0542], ["Ga", 0.3346, 0.9999, 0.0548], ["Ga", 0.1665, 0.1682, 0.0542], ["Ga", 0.3332, 0.4992, 0.0541], ["Ga", 0.5014, 0.8357, 0.0538], ["Ga", 0.5012, 0.3341, 0.0546], ["Ga", 0.6672, 0.6675, 0.0543], ["Ga", 0.8334, 0.0006, 0.0541], ["Ga", 0.6669, 0.1672, 0.0533], ["Ga", 0.8353, 0.5, 0.0534], ["Ga", 0.9998, 0.8324, 0.0544], ["Ga", 0.9997, 0.3328, 0.0528], ["N", 0.0, 0.5, 0.0676], ["N", 0.1667, 0.8333, 0.0676], ["N", 0.0, 0.0, 0.0676], ["N", 0.1667, 0.3333, 0.0676], ["N", 0.3333, 0.6667, 0.0676], ["N", 0.3333, 0.1667, 0.0676], ["N", 0.5, 0.5, 0.0676], ["N", 0.6667, 0.8333, 0.0676], ["N", 0.5, 0.0, 0.0676], ["N", 0.6667, 0.3333, 0.0676], ["N", 0.8333, 0.6667, 0.0676], ["N", 0.8333, 0.1667, 0.0676], ["Ga", 0.0, 0.5, 0.1084], ["Ga", 0.1667, 0.8333, 0.1084], ["Ga", 0.0, 0.0, 0.1084], ["Ga", 0.1667, 0.3333, 0.1084], ["Ga", 0.3333, 0.6667, 0.1084], ["Ga", 0.3333, 0.1667, 0.1084], ["Ga", 0.5, 0.5, 0.1084], ["Ga", 0.6667, 0.8333, 0.1084], ["Ga", 0.5, 0.0, 0.1084], ["Ga", 0.6667, 0.3333, 0.1084], ["Ga", 0.8333, 0.6667, 0.1084], ["Ga", 0.8333, 0.1667, 0.1084], ["N", 0.1667, 0.6667, 0.1218], ["N", 0.3333, 1.0, 0.1218], ["N", 0.1667, 0.1667, 0.1218], ["N", 0.3333, 0.5, 0.1218], ["N", 0.5, 0.8333, 0.1218], ["N", 0.5, 0.3333, 0.1218], ["N", 0.6667, 0.6667, 0.1218], ["N", 0.8333, 1.0, 0.1218], ["N", 0.6667, 0.1667, 0.1218], ["N", 0.8333, 0.5, 0.1218], ["N", 0.0, 0.8333, 0.1218], ["N", 1.0, 0.3333, 0.1218], ["Ga", 0.1667, 0.6667, 0.1626], ["Ga", 0.3333, 1.0, 0.1626], ["Ga", 0.1667, 0.1667, 0.1626], ["Ga", 0.3333, 0.5, 0.1626], ["Ga", 0.5, 0.8333, 0.1626], ["Ga", 0.5, 0.3333, 0.1626], ["Ga", 0.6667, 0.6667, 0.1626], ["Ga", 0.8333, 1.0, 0.1626], ["Ga", 0.6667, 0.1667, 0.1626], ["Ga", 0.8333, 0.5, 0.1626], ["Ga", 0.0, 0.8333, 0.1626], ["Ga", 1.0, 0.3333, 0.1626], ["N", 0.0, 0.5, 0.176], ["N", 0.1667, 0.8333, 0.176], ["N", 0.0, 0.0, 0.176], ["N", 0.1667, 0.3333, 0.176], ["N", 0.3333, 0.6667, 0.176], ["N", 0.3333, 0.1667, 0.176], ["N", 0.5, 0.5, 0.176], ["N", 0.6667, 0.8333, 0.176], ["N", 0.5, 0.0, 0.176], ["N", 0.6667, 0.3333, 0.176], ["N", 0.8333, 0.6667, 0.176], ["N", 0.8333, 0.1667, 0.176], ["Ga", 0.0, 0.5, 0.2168], ["Ga", 0.1667, 0.8333, 0.2168], ["Ga", 0.0, 0.0, 0.2168], ["Ga", 0.1667, 0.3333, 0.2168], ["Ga", 0.3333, 0.6667, 0.2168], ["Ga", 0.3333, 0.1667, 0.2168], ["Ga", 0.5, 0.5, 0.2168], ["Ga", 0.6667, 0.8333, 0.2168], ["Ga", 0.5, 0.0, 0.2168], ["Ga", 0.6667, 0.3333, 0.2168], ["Ga", 0.8333, 0.6667, 0.2168], ["Ga", 0.8333, 0.1667, 0.2168], ["N", 0.1667, 0.6667, 0.2301], ["N", 0.3333, 1.0, 0.2301], ["N", 0.1667, 0.1667, 0.2301], ["N", 0.3333, 0.5, 0.2301], ["N", 0.5, 0.8333, 0.2301], ["N", 0.5, 0.3333, 0.2301], ["N", 0.6667, 0.6667, 0.2301], ["N", 0.8333, 1.0, 0.2301], ["N", 0.6667, 0.1667, 0.2301], ["N", 0.8333, 0.5, 0.2301], ["N", 0.0, 0.8333, 0.2301], ["N", 1.0, 0.3333, 0.2301], ["H", 0.3333, 1.0, 0.2514], ["H", 0.1667, 0.1667, 0.2514], ["H", 0.3333, 0.5, 0.2514], ["H", 0.5, 0.8333, 0.2514], ["H", 0.6667, 0.6667, 0.2514], ["H", 0.6667, 0.1667, 0.2514], ["H", 0.8333, 0.5, 0.2514], ["H", 0.0, 0.8333, 0.2514], ["H", 1.0, 0.3333, 0.2514], ["O", 0.7918, 0.5049, 0.7094], ["O", 0.5978, 0.9345, 0.9215], ["O", 0.874, 0.1187, 0.6693], ["Y", 0.6845, 0.0547, 0.7015], ["P", 0.9863, 0.9212, 0.8198], ["P", 0.6663, 0.5013, 0.9523], ["O", 0.6497, 0.5408, 0.7474], ["O", 0.3299, 0.8443, 0.7545], ["P", 0.4114, 0.4588, 0.6428], ["O", 0.8751, 0.4347, 0.6685], ["O", 0.1099, 0.9452, 0.842], ["O", 0.5038, 0.6091, 0.9128], ["P", 0.6014, 0.7636, 0.6524], ["P", 0.2395, 0.9069, 0.6922], ["O", 0.9587, 0.4328, 0.7657], ["O", 0.2307, 0.848, 0.8722], ["O", 0.6411, 0.2913, 0.6233], ["P", 0.4099, 0.0008, 0.7421], ["O", 0.4694, 0.6141, 0.6567], ["O", 0.1907, 0.8713, 0.963], ["O", 0.2888, 0.0268, 0.9213], ["O", 0.6552, 0.5023, 0.92], ["O", 0.8205, 0.6525, 0.6213], ["O", 0.9125, 0.6236, 0.7526], ["P", 0.0979, 0.836, 0.8647], ["O", 0.1469, 0.8021, 0.6215], ["O", 0.5367, 0.5014, 0.9639], ["P", 0.2237, 0.7542, 0.6405], ["P", 0.0126, 0.3325, 0.7815], ["P", 0.0057, 0.4679, 0.652], ["O", 0.3826, 0.9722, 0.7079], ["O", 0.3366, 0.7068, 0.7945], ["O", 0.7958, 0.2797, 0.7112], ["O", 0.8568, 0.0264, 0.9293], ["O", 0.2509, 0.5526, 0.9191], ["O", 0.6796, 0.8389, 0.962], ["P", 0.3128, 0.0123, 0.9539], ["P", 0.3639, 0.5607, 0.8968], ["P", 0.8935, 0.9039, 0.7246], ["O", 0.018, 0.1979, 0.6223], ["O", 0.0608, 0.3681, 0.6608], ["O", 0.57, 0.4925, 0.8148], ["P", 0.4158, 0.4178, 0.8167], ["O", 0.0143, 0.1883, 0.9659], ["P", 0.7841, 0.5974, 0.7339], ["O", 0.031, 0.5117, 0.7108], ["O", 0.1116, 0.6785, 0.7798], ["O", 0.4516, 0.0215, 0.9601], ["O", 0.1139, 0.1198, 0.924], ["O", 0.3428, 0.0806, 0.7516], ["O", 0.2279, 0.0366, 0.68], ["O", 0.1223, 0.8053, 0.7083], ["O", 0.9765, 0.4604, 0.6214], ["O", 0.396, 0.3594, 0.6643], ["O", 0.6087, 0.8023, 0.6216], ["O", 0.7682, 0.7649, 0.9114], ["O", 0.1985, 0.1874, 0.7172], ["P", 0.6977, 0.9627, 0.9435], ["O", 0.2874, 0.9114, 0.8031], ["O", 0.7369, 0.754, 0.6586], ["O", 0.6653, 0.3665, 0.9611], ["O", 0.7546, 0.1436, 0.6227], ["O", 0.3674, 0.632, 0.8714], ["O", 0.1141, 0.2445, 0.8585], ["O", 0.3107, 0.3956, 0.8935], ["P", 0.6562, 0.6311, 0.9017], ["O", 0.0789, 0.5142, 0.9596], ["Y", 0.7838, 0.6432, 0.8329], ["P", 0.0047, 0.2034, 0.6539], ["O", 0.0646, 0.9205, 0.8929], ["O", 0.9886, 0.954, 0.9634], ["O", 0.3323, 0.3142, 0.7947], ["O", 0.3762, 0.342, 0.8469], ["O", 0.93, 0.2717, 0.8064], ["P", 0.2674, 0.7966, 0.7855], ["O", 0.9874, 0.973, 0.6965], ["O", 0.175, 0.4557, 0.7868], ["O", 0.9556, 0.7935, 0.8025], ["O", 0.8542, 0.8752, 0.8367], ["O", 0.3389, 0.6755, 0.9638], ["P", 0.989, 0.0703, 0.9466], ["O", 0.6188, 0.1404, 0.6654], ["O", 0.6417, 0.5826, 0.8721], ["O", 0.3226, 0.7237, 0.6243], ["O", 0.563, 0.0519, 0.7415], ["O", 0.3698, 0.5329, 0.8196], ["O", 0.3089, 0.1397, 0.9654], ["O", 0.7786, 0.937, 0.7222], ["O", 0.2764, 0.4272, 0.626], ["P", 0.2472, 0.5606, 0.8116], ["O", 0.9617, 0.7026, 0.862], ["O", 0.7229, 0.0809, 0.9651], ["O", 0.127, 0.6192, 0.6585], ["O", 0.9729, 0.7766, 0.6624], ["O", 0.9261, 0.9138, 0.6246], ["P", 0.9545, 0.5613, 0.7781], ["O", 0.2727, 0.1669, 0.8838], ["Y", 0.1723, 0.1496, 0.7668], ["P", 0.8751, 0.7761, 0.642], ["P", 0.6276, 0.1524, 0.6345], ["O", 0.99, 0.9517, 0.7486], ["O", 0.1235, 0.1777, 0.6661], ["P", 0.1807, 0.0525, 0.9051], ["O", 0.2924, 0.8628, 0.6644], ["O", 0.4922, 0.03, 0.621], ["O", 0.59, 0.8601, 0.6723], ["O", 0.2404, 0.4144, 0.9614], ["O", 0.1565, 0.5659, 0.8326], ["O", 0.8356, 0.7428, 0.7186], ["O", 0.0556, 0.0574, 0.8039], ["P", 0.8829, 0.4307, 0.7041], ["P", 0.2532, 0.2889, 0.8685], ["O", 0.8025, 0.6294, 0.9623], ["P", 0.2243, 0.5371, 0.9516], ["P", 0.1373, 0.0994, 0.6926], ["O", 0.0371, 0.2501, 0.7594], ["O", 0.865, 0.5283, 0.8028], ["O", 0.5252, 0.4898, 0.6205]]}, "definitions": "The barrier for holes is the channel's valence edge less the insulator's, and that for electrons is the insulator's conduction edge less the channel's. By our own rule, the glass's valence edge passes over one filled level for every 20 anions, which in oxides usually puts it 0.2 to 0.7 eV under the highest, and with nitrogen can put it further. Its conduction edge passes over up to as many empty levels that are spread over fewer than ten atoms.", "run_times": ["r²SCAN and HSE06 on the channel's crystal (4 atoms): 11 s on 16 vCPUs (Intel Xeon).", "melt, quench and vibrations of the glass with PET-MAD, 6 runs (109 atoms): 833 to 933 s each on 4 vCPUs (Intel Xeon).", "r²SCAN relaxation of the glass in the DFT code, 6 runs (109 atoms): 561 to 1,799 s each on 16 vCPUs (AMD EPYC, Intel Xeon).", "levels of the glass in the DFT code, once with HSE06 and twice with dielectric-dependent PBE0, 6 runs (109 atoms): 258 to 382 s each on 16 vCPUs (AMD EPYC, Intel Xeon).", "melt and quench of the insulator on the channel with PET-MAD, 10 runs (286 atoms): 1,004 to 1,960 s each on 16 vCPUs (AMD EPYC, Intel Xeon).", "r²SCAN relaxation of the stack in the DFT code, 10 runs (376 atoms): 551 to 1,233 s each on 16 vCPUs (AMD EPYC, Intel Xeon)."]}